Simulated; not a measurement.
{"formula": "C16H12I2", "space_group": "R-3m", "property": "band gap", "method": {"name": "HSE06, without phonons or spin–orbit coupling, but for the values that name the coupling", "program": "dft", "known_error": "In our tests on crystals of molecules or rare-gas atoms, HSE06's gap was 2 to 4.6 eV narrower than our G₀W₀'s and 3.8 narrower than one measured band gap, though 0.3 above one edge of absorption."}, "notes": ["The change that spin–orbit coupling makes to the gap is from HSE06 made self-consistent with it.", "Coordinates of k are in the reciprocal axes of the conventional cell."], "structure": {"cell": {"a": 8.641, "c": 15.485}, "sites": [["C", "6c", 0, 0, 0.0469], ["C", "6c", 0, 0, 0.2193], ["C", "18h", 0.0862, 0.9138, 0.1625], ["C", "18h", 0.0857, 0.9143, 0.8951], ["H", "18h", 0.1537, 0.8463, 0.9199], ["H", "18h", 0.1545, 0.8455, 0.1867], ["I", "6c", 0, 0, 0.3593]], "relaxed_in": "r²SCAN+rVV10", "starting_structure": "a measured one from the Crystallography Open Database"}, "values": {"band_gap_eV": 4.16, "gap_type": "indirect", "valence_top_at": "zone-boundary point k = (0.5, 0, 0.5)", "conduction_bottom_at": "zone-boundary point k = (0, 0, 1.5)", "least_direct_gap_eV": 4.21, "least_direct_gap_at": "zone-boundary point k = (0, 0, 1.5)", "band_gap_with_spin_orbit_eV": 4.04, "least_direct_gap_with_spin_orbit_eV": 4.1}, "ground_state": {"method": "r²SCAN+rVV10", "program": "dft", "energy_above_hull_meV_per_atom": 524, "band_gap_eV": 3.34, "band_gap_with_spin_orbit_eV": 3.24, "magnetic_order": "none"}, "notes_on_the_results": {"notes": ["The remaining notes are on the crystal's structure and ground state.", "Its volume ends 7% smaller than in the measured structure from which it began. The calculation leaves out thermal and zero-point expansion."]}, "run_times": {"this_property": ["HSE06 single point with band energies, 2 runs (30 atoms, 3×3×3 k-mesh): 17 s (bands at 2 k-points) and 19 s (bands at 4 k-points) on 16 vCPUs (AMD EPYC).", "HSE06+SOC single point with band energies (30 atoms, 3×3×3 k-mesh, bands at 2 k-points): 79 s on 32 vCPUs (AMD EPYC).", "Together these used 52 vCPU-minutes."]}}